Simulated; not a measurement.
{"title": "Selective deposition: the packing of a layer of SiH₃(nBu) [butylsilane] on bare Ru(0001)", "series": [{"series": "Selective deposition: a layer of SiH₃(nBu) [butylsilane] on each surface", "what_changes": "the surface"}, {"series": "Selective deposition: a layer of each inhibitor on bare Ru(0001)", "what_changes": "the inhibitor"}], "layer": "a layer of SiC₄H₁₀ from SiH₃(nBu), held by Si–Ru bonds", "equation": "SiH₃(nBu) → SiC₄H₁₀* + H₂", "notation": "A star marks what is bound to the surface.", "method": {"slab": "The slab was cut from the bulk crystal, with 4 atomic layers. The lowest 2 are held at the bulk's places. Its pattern was then repeated in a wider cell. For this record DFT relaxed all but the 50 held atoms of the slab's 100 (Ru₁₀₀), in a periodic cell of 13.49 by 13.49 Å at 120° (1.57 nm²) that is 27.5 Å high.", "dft": "Plane-wave PAW DFT, with a cutoff of 510 eV (around which the plane waves fade out), a 2×2 mesh of k-points shifted from Γ by 0.5 and 0.5 of a step, Gaussian smearing of 0.2 eV and a dipole correction. Each gas is one molecule in a box, at the same cutoff. Structures were converged on r²SCAN+rVV10's own forces, nearly always to 0.04 eV/Å, and to 0.1 unless a doubt says otherwise, by our optimiser, in which a learned potential only chooses the next point. Each energy is then a single point with a search for lower electronic states, magnetic ones included. The values in optB88-vdW, rev-vdW-DF2 and RPBE are such single points on r²SCAN+rVV10's structures, and not those methods' own minima or saddles. RPBE has no dispersion term, so can put a state that dispersion binds, as it does a large adsorbed molecule, far too high.", "form": "Its form is the product of a first reaction on the clean face: scission of its Si–H bond. Our rule on r²SCAN+rVV10's rates picked it as the likeliest to last, of the forms that were calculated. The hydrogen that it leaves on the face is taken to go as H₂, with no barrier calculated. The fragment may well go on to lose more, which this layer leaves out.", "search": "Molecules were added one at a time, from 1053 starts in all, which the potential PET-MAD (PET-MAD-S 1.6, learned from r²SCAN without spin), with D3(BJ) added, relaxed and ranked. The molecules could change their sites, and evenly spaced starts were tried too. The best were also annealed from 450 K with a second learned potential. At each listed coverage DFT took a few steps from the best few of each search, and relaxed the lowest. A lower packing may exist."}, "known_errors": ["This method's transition states missed our check against measurements: r²SCAN+rVV10 put 18 of 19, mostly of small molecules on silicon and metals, lower against the gas than experiments do, and was off by 0.38 eV on average (76% of their mean size, or 3.7 decades in a rate at 250 °C), and rev-vdW-DF2 by 0.30 eV (59%). A second check judged r²SCAN+rVV10's mean errors by pass marks that we fixed beforehand. Its measurements are mostly of small molecules, and its desorptions mostly of weakly bound ones, near 200 K. The 55 free-energy barriers to desorption from metals were 22% off, mostly too high, which passes, but is no better than guessing one value for all (rev-vdW-DF2 was 30% off, mostly too low, and misses). Without Au and Ag r²SCAN+rVV10's error is 32%, which would miss. The 31 on bare oxides and graphite were 18% off, which passes (rev-vdW-DF2 was 29% off, and misses). The 20 prefactors of desorption were 1.5 decades off, mostly too high, which only just passes, but is no better than guessing one value for all. The 16 free-energy barriers to a first reaction on metals were 26% off, mostly too low, which misses (rev-vdW-DF2 was 26% off, mostly too low, and misses). The 14 free-energy barriers to a layer's decomposition on metals were 51% off, mostly too high, which misses, and is no better than guessing one value for all (rev-vdW-DF2 was 50% off, and misses). The worst was four times too high, in a perfect layer that left its fragments no free site, and 3 more layers gave no value. The 10 chances that a precursor reacts at a collision were 4.2 decades off, too high in 8, which misses, and is no better than guessing one value for all (rev-vdW-DF2 was 4.0 decades off, too high in 8, and misses). About half of those references are our estimates from the dose that saturates a face, whereas the calculation is for its best site. The 12 chances that H₂ or CH₄ reacts at a collision with a metal were 1.6 decades off, too high in 12, which passes (rev-vdW-DF2 was 1.0 decades off, too high in 10, and passes). The 43 full layers' densities were 27% off, which misses. On metals the outcome was right for 42 of 43 molecules that react on heating, and 18 of 27 that leave whole, which misses. Another 5 of its slowest cases hadn't ended. No rate was checked for a precursor of Mo, Ru or Hf, on a native oxide, or for any precursor on a layer.", "Of 30 random early layers that were searched again, twice as hard and from another seed, 28 (nine on conductors) were compared in r²SCAN+rVV10, as the other two had since been given another form. The full layer's count changed in 10 (36%), by one molecule in seven and by two in three, so its density is rough. At the same coverage the mean energy of adding moved by 0.05 eV on average (4% of its mean size), either way. The first molecule's moved by over 0.1 eV in five, and by 0.69 eV (32%) at most.", "Every molecule takes one form, that of the first on the clean face, and counts only if it lies about as close to the face as that. Later reactions, such as further bonds to the face or cross-links, are left out, as are the barriers to adding each molecule. The cell holds a whole number of molecules, so the density comes in steps of 0.63 per nm². A real layer has disorder and gaps that so small a cell can't show.", "Energies are electronic ones, extrapolated to no smearing, with no zero-point, thermal or entropy terms and no spin–orbit coupling. They hold for this slab and coverage, and the slab's size wasn't varied for this case.", "These are calculated steps on ideal slabs, and no forecast of whether or where a film grows, even where the methods agree. A rule that we built on such steps called 22 of 50 published cases of selective deposition rightly (44%), where always saying “no selectivity” gets 25."], "coverages": {"about": "An energy of adding is the equation's, for each molecule that was added since the row before, and is negative where that is favourable. Heights are those of each molecule's top atom above the clean face's four highest heavy atoms. The hidden share and the widest opening (a circle's diameter) are of the molecules' van der Waals spheres, seen from straight above. The spacing is the mean distance to the nearest molecule's foot. Charges are Bader's, for each molecule's largest fragment. All but the energies are r²SCAN+rVV10's.", "in_order": [{"molecules": 0, "per_nm2": 0.0, "dipole_e_Å": 0.04, "work_function_eV": 5.14}, {"molecules": 1, "per_nm2": 0.6, "energy_of_adding_eV": {"r²SCAN+rVV10": -2.83, "rev-vdW-DF2": -2.51, "optB88-vdW": -2.39, "RPBE": -1.44}, "bonds_to_the_face": {"Si–Ru": {"for_each_molecule": 3.0, "mean_Å": 2.36}}, "heights_Å": [4.9], "spacing_Å": 13.5, "hidden_share": 0.22, "widest_opening_Å": 8.8, "charge_e": 0.5, "dipole_e_Å": 0.48, "work_function_eV": 4.63}, {"molecules": 2, "per_nm2": 1.3, "bonds_to_the_face": {"Si–Ru": {"for_each_molecule": 3.0, "mean_Å": 2.36}}, "heights_Å": [4.9, 5.0], "spacing_Å": 7.1, "hidden_share": 0.43, "widest_opening_Å": 7.1, "charge_e": 0.48, "dipole_e_Å": 0.76, "work_function_eV": 4.31}, {"molecules": 3, "per_nm2": 1.9, "bonds_to_the_face": {"Si–Ru": {"for_each_molecule": 3.0, "mean_Å": 2.36}}, "heights_Å": [4.9, 4.9, 5.0], "spacing_Å": 4.1, "hidden_share": 0.62, "widest_opening_Å": 6.4, "charge_e": 0.45, "dipole_e_Å": 0.97, "work_function_eV": 4.05}, {"molecules": 4, "per_nm2": 2.5, "bonds_to_the_face": {"Si–Ru": {"for_each_molecule": 3.0, "mean_Å": 2.36}}, "heights_Å": [4.9, 4.9, 5.0, 5.0], "spacing_Å": 4.1, "hidden_share": 0.82, "widest_opening_Å": 2.1, "charge_e": 0.45, "dipole_e_Å": 1.13, "work_function_eV": 3.87}, {"molecules": 7, "per_nm2": 4.4, "bonds_to_the_face": {"Si–Ru": {"for_each_molecule": 3.0, "mean_Å": 2.36}}, "heights_Å": [6.9, 7.0, 7.2, 7.5, 7.7, 7.7, 8.0], "spacing_Å": 3.7, "hidden_share": 0.94, "widest_opening_Å": 1.9, "charge_e": 0.43, "dipole_e_Å": 1.48, "work_function_eV": 3.46}, {"molecules": 8, "per_nm2": 5.1, "bonds_to_the_face": {"Si–Ru": {"for_each_molecule": 3.0, "mean_Å": 2.36}}, "heights_Å": [7.2, 7.3, 7.3, 7.5, 7.5, 7.6, 7.7, 8.2], "spacing_Å": 3.7, "hidden_share": 0.99, "widest_opening_Å": 0.5, "charge_e": 0.43, "dipole_e_Å": 1.57, "work_function_eV": 3.36}, {"molecules": 9, "per_nm2": 5.7, "bonds_to_the_face": {"Si–Ru": {"for_each_molecule": 3.0, "mean_Å": 2.36}}, "heights_Å": [7.0, 7.5, 7.7, 7.8, 7.8, 7.8, 7.9, 7.9, 8.0], "spacing_Å": 3.3, "hidden_share": 1.0, "widest_opening_Å": 0.6, "charge_e": 0.42, "dipole_e_Å": 1.65, "work_function_eV": 3.26}, {"molecules": 10, "per_nm2": 6.3, "is": "the full layer", "bonds_to_the_face": {"Si–Ru": {"for_each_molecule": 3.0, "mean_Å": 2.36}}, "heights_Å": [7.7, 7.7, 7.7, 7.7, 7.7, 7.9, 7.9, 7.9, 7.9, 7.9], "spacing_Å": 3.2, "hidden_share": 1.0, "widest_opening_Å": 0.0, "charge_e": 0.41, "dipole_e_Å": 1.73, "work_function_eV": 3.16}]}, "full_layer": {"criterion": "By our own criterion the layer is full once further molecules would each gain over 2.0 eV less than the first, on average. That is, roughly and within bounds of our own, how much more weakly a molecule could bind and still be taken up and stay at 200 °C.", "molecules": 10, "per_nm2": 6.3, "beyond": "The search found no structure in which one more molecule kept this form on the face.", "count_by_each_method_among_the_listed_coverages": {"r²SCAN+rVV10": 10, "rev-vdW-DF2": 10, "optB88-vdW": 10, "RPBE": 8}}, "values": [{"quantity": "the energy of adding the first molecule", "eV": {"r²SCAN+rVV10": -2.83, "rev-vdW-DF2": -2.51, "optB88-vdW": -2.39, "RPBE": -1.44}, "agreement": "The slab's 3 methods with dispersion agree on the sign, and span 0.44 eV, or 16% of r²SCAN+rVV10's value. RPBE, without dispersion, has the same sign as r²SCAN+rVV10."}, {"quantity": "the mean energy of adding a molecule, up to the full layer", "eV": {"r²SCAN+rVV10": -2.42, "rev-vdW-DF2": -2.13, "optB88-vdW": -2.07, "RPBE": -0.58}, "agreement": "The slab's 3 methods with dispersion agree on the sign, and span 0.35 eV, or 14% of r²SCAN+rVV10's value. RPBE, without dispersion, has the same sign as r²SCAN+rVV10."}], "notes": ["On a 3×3 mesh of k-points, r²SCAN+rVV10 moves the first molecule's energy by +0.04 eV (1%).", "On a 3×3 mesh of k-points, r²SCAN+rVV10 moves the full layer's mean energy by +0.02 eV (1%)."], "structure": {"about": "The full layer as r²SCAN+rVV10 relaxed it, in Å, without the hydrogens on carbon. The vacuum lies along +z.", "cell_in_the_plane": [[13.49, 0.0], [-6.74, 11.68]], "molecules": ["Si 1.41 11.75 14.13; H 1.32 10.01 14.04; C 3.59 12.99 19.10; C 2.75 12.09 18.21; C 2.53 12.61 16.78; C 1.66 11.62 16.00", "Si 5.30 6.20 14.10; H 3.88 5.05 13.95; C 6.93 7.10 19.24; C 6.10 6.24 18.31; C 5.98 6.80 16.90; C 5.16 5.92 15.96", "Si 5.30 10.87 14.10; H 3.88 9.72 13.95; C 6.93 11.77 19.24; C 6.10 10.91 18.31; C 5.98 11.47 16.90; C 5.16 10.59 15.96", "Si 8.15 4.74 14.13; H 8.06 3.00 14.04; C 10.33 5.98 19.10; C 9.49 5.08 18.21; C 9.27 5.60 16.78; C 8.40 4.62 16.00", "Si 8.15 9.41 14.13; H 8.06 7.67 14.04; C 10.33 10.65 19.10; C 9.49 9.75 18.21; C 9.27 10.27 16.78; C 8.40 9.29 16.00", "Si -1.44 3.86 14.10; H -2.86 2.72 13.95; C 0.19 4.76 19.24; C -0.65 3.90 18.31; C -0.77 4.46 16.90; C -1.58 3.58 15.96", "Si -1.44 8.53 14.10; H -2.86 7.39 13.95; C 0.19 9.43 19.24; C -0.65 8.57 18.31; C -0.77 9.13 16.90; C -1.58 8.25 15.96", "Si 1.41 2.40 14.13; H 1.32 0.66 14.04; C 3.59 3.65 19.10; C 2.75 2.75 18.21; C 2.53 3.26 16.78; C 1.66 2.28 16.00", "Si 1.41 7.08 14.13; H 1.32 5.34 14.04; C 3.59 8.32 19.10; C 2.75 7.42 18.21; C 2.53 7.93 16.78; C 1.66 6.95 16.00", "Si 5.30 1.53 14.10; H 3.88 0.38 13.95; C 6.93 2.43 19.24; C 6.10 1.56 18.31; C 5.98 2.13 16.90; C 5.16 1.24 15.96"], "atoms_of_the_face_that_they_are_bonded_to": "Ru 12.10 0.76 12.36; Ru 9.45 0.75 12.33; Ru 6.74 0.74 12.40; Ru 4.00 0.70 12.32; Ru 1.33 0.75 12.35; Ru 10.74 3.04 12.32; Ru 8.07 3.09 12.35; Ru 5.35 3.09 12.36; Ru 2.71 3.08 12.33; Ru 0.00 3.07 12.40; Ru 9.45 5.42 12.33; Ru 6.74 5.41 12.40; Ru 4.00 5.38 12.32; Ru 1.33 5.42 12.35; Ru -1.39 5.43 12.36; Ru 8.07 7.76 12.35; Ru 5.35 7.77 12.36; Ru 2.71 7.76 12.33; Ru 0.00 7.75 12.40; Ru -2.75 7.71 12.32; Ru 6.74 10.08 12.40; Ru 4.00 10.05 12.32; Ru 1.33 10.09 12.35; Ru -1.39 10.10 12.36; Ru -4.03 10.09 12.33"}, "run_times": ["search for a layer's packing with the learned potential PET-MAD and D3(BJ), 11 runs (115 to 265 atoms): 314 to 979 s each on 32 vCPUs (Intel Xeon).", "r²SCAN+rVV10 relaxation, with the learned potential PET-MAD choosing the steps, 5 runs (100 to 235 atoms): 84 to 977 s each on 16 vCPUs (AMD EPYC, Intel Xeon).", "r²SCAN+rVV10 single point, with a search for lower electronic states, 14 runs (100 to 250 atoms): 1,348 to 9,347 s each on 16 vCPUs (AMD EPYC, Intel Xeon).", "anneals by molecular dynamics, and relaxations with a learned potential, and not DFT, 9 runs (115 to 250 atoms): 137 to 250 s each on one shared H100.", "r²SCAN+rVV10 start of a relaxation, with the learned potential PET-MAD choosing the steps, 27 runs (115 to 250 atoms): 263 to 1,948 s each on 16 vCPUs (AMD EPYC, Intel Xeon).", "r²SCAN+rVV10 relaxation of a molecule in the DFT code, with the learned potential PET-MAD choosing the steps, 2 runs (2 to 17 atoms): 13 to 76 s each on 8 vCPUs (AMD EPYC, Intel Xeon).", "r²SCAN+rVV10 single point of a molecule in the DFT code, with a search for lower electronic states, 2 runs (2 to 17 atoms): 14 to 83 s each on 8 vCPUs (AMD EPYC, Intel Xeon).", "search for a layer's weakest molecule with the learned potential PET-MAD and D3(BJ) (250 atoms): 154 s on 16 vCPUs (AMD EPYC).", "rev-vdW-DF2 single point, with a search for lower electronic states, 9 runs (100 to 250 atoms): 535 to 1,503 s each on 16 vCPUs (AMD EPYC, Intel Xeon).", "optB88-vdW single point, with a search for lower electronic states, 9 runs (100 to 250 atoms): 535 to 3,133 s each on 16 vCPUs (AMD EPYC, Intel Xeon).", "RPBE single point, with a search for lower electronic states, 9 runs (100 to 250 atoms): 497 to 2,690 s each on 16 vCPUs (AMD EPYC, Intel Xeon).", "rev-vdW-DF2 single point of a molecule in the DFT code, with a search for lower electronic states, 2 runs (2 to 17 atoms): 14 to 72 s each on 8 vCPUs (AMD EPYC, Intel Xeon).", "optB88-vdW single point of a molecule in the DFT code, with a search for lower electronic states, 2 runs (2 to 17 atoms): 14 to 77 s each on 8 vCPUs (AMD EPYC, Intel Xeon).", "RPBE single point of a molecule in the DFT code, with a search for lower electronic states, 2 runs (2 to 17 atoms): 7 to 44 s each on 8 vCPUs (AMD EPYC, Intel Xeon).", "r²SCAN+rVV10 single point, with a search for lower electronic states, 3 runs (100 to 250 atoms): 797 to 1,273 s each on 32 vCPUs (AMD EPYC)."]}